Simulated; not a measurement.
{"formula": "Sc4In2O9", "space_group": "P-3c1", "property": "point defect", "of": {"defect": "O vacancy", "site": ["O", "6f", 0.3069, 0, 0.25]}, "method": {"name": "DD-RSH-CAM supercell at one k-point, with the atoms held where r²SCAN left them after a search in PBEsol, and corrected for its size", "program": "VASP 6.6.1, with our DFT code for the band gap and the permittivities, and pydefect 0.10.1 for the correction", "known_error": "Seven anion vacancies' levels were 0.2 eV from measured ones on average."}, "notes": ["Charges from +2 to −2 were calculated, in a supercell of 120 atoms whose images lie 10.8 Å apart. There, at one mean-value k-point, away from Γ, VASP relaxed twelve defect structures with PBEsol, and then, with r²SCAN, the best at each charge that the defect held. A relaxation stops, often at its first step in the second functional, once it is predicted to gain under 4 meV more in the first or 8 meV in the second, and that gain is counted. One that runs out of steps may have up to 50 meV left. The size correction (after Kumagai and Oba) uses a static permittivity of 15.8 to 17.3 by axis. Of two sites it is on the one that is lowest at a charge of +2, by 0.12 eV in PBEsol. Its other charges were started only there, and on another site its levels may differ.", "In our tests on nine oxides of Zn, Cd or main-group metals, DD-RSH-CAM's gap was always wider than the measured one, by 0.7 eV on average. So this gap may be too wide, and levels may lie nearer one edge or both than is given.", "The remaining notes are on the crystal's structure and ground state.", "The gap in r²SCAN is typically 20 to 30% too narrow, by our tests."], "values": {"host_band_gap_eV": 6.51, "stable_charges": [2, 1, 0, -2], "further_charges_may_be_stable": true, "transition_levels": [{"charges": "+2/+1", "above_valence_band_eV": 3.89, "below_conduction_band_eV": 2.62}, {"charges": "+1/0", "above_valence_band_eV": 4.26, "below_conduction_band_eV": 2.25}, {"charges": "0/-2", "above_valence_band_eV": 6.07, "below_conduction_band_eV": 0.44}]}, "structure": {"cell": {"a": 5.382, "c": 14.412}, "sites": [["Sc", "4d", "1/3", "2/3", 0.022], ["Sc", "4d", "1/3", "2/3", 0.3116], ["In", "4c", 0, 0, 0.1426], ["O", "6f", 0.3069, 0, 0.25], ["O", "12g", 0.0339, 0.3764, 0.9177]], "relaxed_in": "r²SCAN", "starting_structure": "a calculated one from the Alexandria database"}, "ground_state": {"method": "r²SCAN", "program": "our DFT code", "energy_above_hull_meV_per_atom": 45, "magnetic_order": "none"}, "notes_on_the_results": {"notes": ["VASP then ran DD-RSH-CAM on five of the defect's structures and on the perfect cell, with the atoms held. Those are the states that were stable in r²SCAN or might become so, and the hybrid hasn't tested any other charge. The valence-band top is the perfect cell's highest level, moved by r²SCAN's step from its k-point to the true top, and the gap of 6.5 eV is DD-RSH-CAM's by our DFT code. DD-RSH-CAM's share of exact exchange falls from 100% at short range to 23% at long range, which is the inverse of the crystal's electronic permittivity, and is half way between at 0.3 Å.", "As the Fermi level rises through the gap, the defect's charge goes from +2 to +1, then 0, then −2. (+2/+1) lies 3.89 eV above the valence-band top and 2.62 eV below the conduction-band bottom. (+1/0) lies 4.26 eV above the valence-band top and 2.25 eV below the conduction-band bottom. (0/−2) lies 6.07 eV above the valence-band top and 0.44 eV below the conduction-band bottom. It takes more than one electron at once, but there the charge −1 lies 0.03 eV higher, so near that a negative U isn't shown.", "Counting from the valence-band top, the study from r²SCAN's energies, in HSE06's gap of 5.4 eV, has (+2/+1) at 3.07 eV; (+1/0) at 3.36 eV; (0/−1) at 4.97 eV; (−1/−2) at 4.98 eV. That puts (+2/+1) 2.35 eV, (+1/0) 2.06 eV, (0/−1) 0.46 eV and (−1/−2) 0.44 eV below HSE06's conduction-band bottom.", "At a charge of +2, its 2 nearest Sc (at first 2.07 Å away) move about 0.3 Å outwards, and its 2 nearest In (at first 2.26 Å away) move about 0.15 Å outwards. At a charge of +1, with one unpaired electron, its 2 nearest Sc (at first 2.07 Å away) move about 0.15 Å outwards, and its 2 nearest In (at first 2.26 Å away) move by under 0.05 Å on average. At a charge of 0, its 2 nearest Sc (at first 2.07 Å away) move about 0.1 Å outwards, and its 2 nearest In (at first 2.26 Å away) move about 0.15 Å inwards. At a charge of −2, its 2 nearest Sc (at first 2.07 Å away) move by under 0.05 Å on average, and its 2 nearest In (at first 2.26 Å away) move about 0.2 Å inwards."]}, "run_times": {"this_property": ["Our DFT code, r²SCAN DFPT permittivity and Born charges with their ground state (30 atoms, 36 k-points, further k-points of its own for the field's response): 4 s on one H100 GPU.", "Our DFT code, RPA@r²SCAN dielectric matrix at one q-point with its ground state (30 atoms, 4 k-points, 1,508 empty bands, 150 eV screening cutoff): 43 s on 16 vCPUs (AMD EPYC).", "Our DFT code, DD-RSH-CAM single point (30 atoms, 36 k-points): 98 s on 16 vCPUs (AMD EPYC).", "Our DFT code, r²SCAN single point (30 atoms, 36 k-points): 14 s on 4 vCPUs (Intel Xeon).", "Our DFT code, HSE06 single point (30 atoms, 36 k-points): 87 s on 16 vCPUs (AMD EPYC).", "Our DFT code, r²SCAN single point with band energies (30 atoms, 72 k-points, bands at 4 k-points): 19 s on 4 vCPUs (AMD EPYC).", "Our DFT code, r²SCAN DFPT Γ-point phonons, permittivity and Born charges with their ground state (30 atoms, 36 k-points, further k-points of its own for the field's response): 64 s on 16 vCPUs (AMD EPYC).", "pydefect, finite-size charge corrections, 18 runs: 2 to 3 s each on 4 vCPUs (Intel Xeon), summing to 37 s.", "Its runs, timed or not, include those on the perfect crystal, and the semilocal search for the defect's structures."]}}